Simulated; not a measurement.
{"formula": "Mg2TeSe", "space_group": "P3m1", "property": "point defect", "of": {"defect": "Br on Se's site"}, "method": {"name": "HSE06 supercell at one k-point, with the atoms held where r²SCAN+rVV10 left them after a search in PBEsol, and corrected for its size", "program": "VASP 6.6.1, with our DFT code for the band gap and the permittivities, and pydefect 0.10.1 for the correction"}, "notes": ["Charges from +1 to −1 were calculated, in a supercell of 48 atoms whose images lie 11.3 Å apart. There, at one mean-value k-point, away from Γ, VASP relaxed twelve defect structures with PBEsol, and then, with r²SCAN+rVV10, the best at each charge that the defect held. A relaxation stops, often at its first step in the second functional, once it is predicted to gain under 4 meV more in the first or 8 meV in the second, and that gain is counted. One that runs out of steps may have up to 50 meV left. The size correction (after Kumagai and Oba) uses a static permittivity of 7.0 to 7.5 by axis.", "Only the nearest neighbours are listed, so longer bonds may be left out.", "The remaining notes are on the crystal's structure and ground state.", "The gap in r²SCAN+rVV10 is typically 20 to 30% too narrow, by our tests.", "With spin–orbit coupling a gap in r²SCAN+rVV10 is usually too narrow, so it needn't be nearer the real one than the gap without."], "caution": "Some of these results are doubtful; see the notes after them.", "values": {"host_band_gap_eV": 2.67, "stable_charges": [1, 0], "further_charges_may_be_stable": true, "transition_levels": [{"charges": "+1/0", "above_valence_band_eV": null, "below_conduction_band_eV": null}]}, "structure": {"cell": {"a": 4.38, "c": 7.116}, "sites": [["Mg", "1a", 0, 0, 0], ["Mg", "1b", "1/3", "2/3", 0.4598], ["Te", "1a", 0, 0, 0.6073], ["Se", "1b", "1/3", "2/3", 0.0989]], "relaxed_in": "r²SCAN+rVV10", "starting_structure": "a calculated one from the Alexandria database"}, "ground_state": {"method": "r²SCAN+rVV10", "program": "our DFT code", "energy_above_hull_meV_per_atom": 35, "magnetic_order": "none"}, "notes_on_the_results": {"notes": ["VASP then ran HSE06 on three of the defect's structures and on the perfect cell, with the atoms held. Those are the states that were stable in r²SCAN or might become so, and the hybrid hasn't tested any other charge. The valence-band top is the perfect cell's highest level, moved by r²SCAN's step from its k-point to the true top, and the gap of 2.7 eV is HSE06's by our DFT code. These values leave out spin–orbit coupling, which narrows the ground state's gap by 0.26 eV.", "As the Fermi level rises through the gap, the defect's charge goes from +1 to 0. (+1/0) isn't settled: at a charge of 0, the search for a trapped electron found only one that has at most a quarter of its orbital on any one atom, and whose depth this method can't give. It isn't known whether the defect can turn negative.", "Counting from the valence-band top, the study from r²SCAN+rVV10's energies, in the same gap, has (+1/0) not settled.", "At a charge of +1, it has 4 Mg at 2.75 to 2.91 Å, where Se had 4 Mg at 2.57 to 2.63 Å.", "In HSE06 some of the charge is in a band at a charge of 0, so that state is left out.", "These further numbers aren't settled. A state at a charge of 0 isn't counted, since some of the charge is in a band. If it is counted, then by HSE06's own states, at +1, 0 and −1, (+1/0) lies 0.27 eV inside the conduction band. The energy of an electron in a wide orbital depends on the cell. At its one k-point, the perfect crystal's lowest empty level lies 0.75 eV above the conduction-band bottom, and the electron gains up to 0.09 eV by exchange with itself.", "HSE06 often makes so wide a gap too narrow, by a few tenths of an eV or, in the widest, by over 2 eV, so levels may lie further from one edge or both than is given, and one just inside the true gap may be missed.", "The remaining notes are on the crystal's structure and ground state.", "Another structure of this formula, one from Alexandria in space group I-42d, lies 12 meV per atom below the crystal."], "on_the_method": {"known_error": "Twenty donors' levels were 0.13 eV from measured ones on average, but the eight deeper than 0.1 eV were 0.3 off and the worst 1.2."}}, "run_times": {"this_property": ["Our DFT code, r²SCAN single point, 2 runs (4 atoms): 6 s (108 k-points) and 11 s (450 k-points) on 4 vCPUs (AMD EPYC).", "Our DFT code, r²SCAN single point with band energies, 2 runs (4 atoms, 108 k-points): 6 s (bands at 7 k-points) and 11 s (bands at 68 k-points) on 4 vCPUs (AMD EPYC).", "Our DFT code, HSE06 single point (4 atoms, 108 k-points): 12 s on 16 vCPUs (AMD EPYC).", "Our DFT code, r²SCAN single point with band energies (4 atoms, 196 k-points, bands at 4 k-points): 8 s on 4 vCPUs (Intel Xeon).", "Our DFT code, r²SCAN DFPT Γ-point phonons, permittivity and Born charges with their ground state (4 atoms, 144 k-points, further k-points of its own for the field's response): 42 s on 4 vCPUs (AMD EPYC).", "pydefect, finite-size charge corrections, 16 runs: 2 to 3 s each on 4 vCPUs, summing to 38 s.", "Its runs, timed or not, include those on the perfect crystal, and the semilocal search for the defect's structures."]}}